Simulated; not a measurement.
{"formula": "C6H12PN3S", "space_group": "R3m", "property": "refractive index and optical absorption", "method": {"name": "r²SCAN+rVV10 by independent particles, moved to HSE06's gap, without excitons, local fields, phonons or spin–orbit coupling", "program": "dft", "known_error": "In our tests on three crystals of molecules or rare-gas atoms the refractive index was 6 to 9% too high, partly because their relaxed cells are denser than the measured ones."}, "notes": ["Local fields, which are strong in a molecule or a molecular ion, would lower the index most along its bonds, and can halve the birefringence.", "The onsets rest on HSE06's gap, which is too narrow in such crystals, and leave out excitons, which lower a real edge and so take back much of that error, or reverse it. In our two tests, that gap lay 0.3 and 0.4 eV above the measured edge of absorption.", "Coordinates of k are in the reciprocal axes of the conventional cell.", "The remaining notes are on the crystal's structure and ground state.", "In a crystal of molecules, the gap in r²SCAN+rVV10 was typically 35 to 45% narrower than by G₀W₀ in our tests."], "structure": {"cell": {"a": 9.197, "c": 8.194}, "sites": [["C", "9b", 0.0865, 0.9135, 0], ["C", "9b", 0.2315, 0.7685, 0.4353], ["H", "9b", 0.0876, 0.9124, 0.1336], ["H", "9b", 0.1511, 0.8489, 0.9549], ["H", "18c", 0.0997, 0.3925, 0.3987], ["P", "3a", 0, 0, 0.6642], ["N", "9b", 0.2441, 0.7559, 0.6131], ["S", "3a", 0, 0, 0.4254]], "relaxed_in": "r²SCAN+rVV10", "starting_structure": "a measured one from the Crystallography Open Database"}, "values": {"refractive_index_at_long_wavelengths": 1.78, "electronic_permittivity": 3.15, "refractive_index_at_589_nm": 1.8, "refractive_index_at_589_nm_by_polarisation": {"across c": 1.73, "along c": 1.94}, "birefringence_at_long_wavelengths": 0.193, "birefringence_at_589_nm": 0.213, "abbe_number": 41, "onset_of_direct_absorption_at_1_per_μm_eV": 5.74, "onset_above_band_gap_eV": 0.22, "onset_of_direct_absorption_at_10_per_μm_eV": 5.87, "direct_absorption_at_589_nm_per_μm": 0, "efficiency_of_an_ideal_solar_cell_0.5_μm_thick_by_direct_absorption_percent": 0.0}, "ground_state": {"method": "r²SCAN+rVV10", "program": "dft", "energy_above_hull_meV_per_atom": 201, "magnetic_order": "none"}, "notes_on_the_results": {"notes": ["Every transition is moved up by 0.96 eV, which makes the least direct gap 5.73 eV, as in HSE06. The band gap in HSE06 is 5.52 eV, and without phonons nothing is absorbed between the two.", "The transition across r²SCAN+rVV10's least direct gap, at the zone-boundary point k = (0.5, 0.5, 0), is weak: its Kane energy 2|p|²/m is 0.55 eV, as a mean over polarisations (0.06 across c and 1.5 along c). That is summed over the 2 transitions within about 0.03 eV of the lowest. The first transition at that point whose mean Kane energy is 1 eV or more lies 0.64 eV higher.", "The polarisations' onsets lie close together: their spread, from where one reaches 1 per μm to where all do, is 0.04 eV.", "Up to 13 eV, the mean ε₂, smoothed by 0.1 eV, has peaks of 4.1 at 6.4 eV, 4.8 at 8.0 eV, 4.0 at 10.7 eV and 4.9 at 11.5 eV."]}, "run_times": {"this_property": ["HSE06 single point with band energies (23 atoms, 28 k-points, bands at 4 k-points): 20 s on 16 vCPUs (Intel Xeon).", "r²SCAN+rVV10 single point with independent-particle optics (23 atoms, 100 k-points, 83 bands, k·p interpolation between the k-points): 38 s on 4 vCPUs (AMD EPYC).", "r²SCAN+rVV10 single point with independent-particle optics (23 atoms, 100 k-points, 1 k-point for the optics, 37 empty bands): 22 s on 4 vCPUs (AMD EPYC).", "Together these used 9.3 vCPU-minutes."]}}